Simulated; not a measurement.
{"formula": "CsGaHP3O10", "space_group": "Pca2_1", "property": "orbital make-up of the electronic states", "method": {"name": "r²SCAN, with Löwdin's projections of the states", "program": "our DFT code", "known_error": "In our tests on 61 crystals, our DFT code and VASP agreed within 0.05 eV on a centre and 1 point on a share nine times in ten, but another choice of orbitals often changes a share by 10 to 60% of itself, and typically moves a centre by 0.1 eV, or by 0.3 for an early metal's d and 0.7 for a metal's p."}, "notes": ["Our DFT code projects the states on free atoms' orbitals, made orthogonal by Löwdin's method, and our own script averages over energy, so counts and shares are approximate.", "A shell's centre is the mean energy of the middle 80% of its filled states, over all its element's atoms, and its marks are the means around their 10% and 90% points. Its count includes its share of the bonds, so a formally empty shell has one too.", "What a shell has below the lowest energy that is counted, as in the 2s bands of N, O and F, is left out, so its count can be short.", "Energies are from the valence-band top, and states are counted down to −12 eV, or −17 for Cs 5p and Ga 4s. A shell may have gaps between its marks, so its centre is a mean and needn't be a level. Weight in a distant band can pull a mark far out, and the centre too.", "The shares of the highest filled and the lowest empty state are means over any states that are degenerate with them. Those within 0.3 eV can differ, since a flatter band nearby can outweigh that state.", "The empty d shell of Cs isn't projected on, so the other atoms' shares take in part of that weight.", "These states are calculated without spin–orbit coupling, which would split Cs 5p.", "The remaining notes are on the crystal's structure and ground state.", "The gap in r²SCAN is typically 20 to 30% too narrow, by our tests."], "caution": "Some of these results are doubtful; see the notes after them.", "values": {"filled_shells": {"Cs 5p": {"electrons_per_atom": 6.0, "centre_eV": -5.59, "lower_mark_eV": -5.8, "upper_mark_eV": -4.8}, "Ga 4s": {"electrons_per_atom": 0.5, "centre_eV": -7.36, "lower_mark_eV": -9.0, "upper_mark_eV": -3.7}, "Ga 4p": {"electrons_per_atom": 0.8, "centre_eV": -5.21, "lower_mark_eV": -7.0, "upper_mark_eV": -2.2}, "H 1s": {"electrons_per_atom": 0.4, "centre_eV": -7.28, "lower_mark_eV": -9.5, "upper_mark_eV": -4.6}, "P 3p": {"electrons_per_atom": 1.1, "centre_eV": -5.42, "lower_mark_eV": -9.5, "upper_mark_eV": -2.1}, "O 2p": {"electrons_per_atom": 5.0, "centre_eV": -2.82, "lower_mark_eV": -7.1, "upper_mark_eV": -0.5}}, "shares_within_0.3_eV_of_the_valence_band_top_percent": {"O 2p": 97, "the rest": 2}, "shares_within_0.3_eV_of_the_conduction_band_bottom_percent": {"Ga 4s": 16, "O 2p": 5, "H 1s": 1, "P 3p": 1, "Ga 4p": 1, "the rest": 77}, "shares_of_the_highest_filled_state_percent": {"O 2p": 98, "the rest": 2}, "shares_of_the_lowest_empty_state_percent": {"Ga 4s": 15, "O 2p": 3, "H 1s": 1, "P 3p": 1, "the rest": 80}}, "structure": {"cell": {"a": 11.796, "b": 4.976, "c": 15.749}, "sites": [["Cs", "4a", 0.1205, 0.0278, 0], ["Ga", "4a", 0.1847, 0.0007, 0.2656], ["H", "4a", 0.1352, 0.4874, 0.5091], ["P", "4a", 0.0663, 0.7589, 0.7603], ["P", "4a", 0.0983, 0.5063, 0.3736], ["P", "4a", 0.2384, 0.5, 0.6514], ["O", "4a", 0.0216, 0.5477, 0.8285], ["O", "4a", 0.0308, 0.0827, 0.2259], ["O", "4a", 0.0662, 0.4495, 0.4677], ["O", "4a", 0.1123, 0.5778, 0.6864], ["O", "4a", 0.1245, 0.801, 0.3636], ["O", "4a", 0.1603, 0.9105, 0.803], ["O", "4a", 0.1768, 0.6821, 0.1947], ["O", "4a", 0.1872, 0.3156, 0.3408], ["O", "4a", 0.2325, 0.5454, 0.5567], ["O", "4a", 0.2459, 0.2042, 0.1711]], "relaxed_in": "r²SCAN", "starting_structure": "a calculated one from the Materials Project"}, "ground_state": {"method": "r²SCAN", "program": "our DFT code", "energy_above_hull_meV_per_atom": 0, "magnetic_order": "none"}, "notes_on_the_results": {"notes": ["The highest energy at which Cs 5p holds most of the states is −5.49 eV, with no empty range between that and the next filled states.", "The rest of the states lies in shells that aren't named, such as most elements' outer s, or in no orbital, as between the atoms. At the conduction-band bottom it is so large that the named shells are a poor description. Most metals' empty p shells aren't projected on, so their neighbours' counts and shares take in part of that weight."]}, "run_times": {"this_property": ["Our DFT code, r²SCAN single point with density of states (64 atoms, 45 k-points, 220-point k-mesh for the density of states): 4.9 min on 16 vCPUs (AMD EPYC)."]}}